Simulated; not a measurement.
{"formula": "NaAlGe", "space_group": "P4/nmm", "property": "plasma frequency and Fermi velocity", "method": {"name": "r²SCAN", "program": "The DFT code and BoltzTraP2 26.3.1", "known_error": "In our tests on 28 metals, its plasma frequencies missed the measured ones by 13% in the median and were mostly too high, most of all in the magnets Fe and FeSn, at 1.7 and 2.6 times the measured."}, "notes": ["BoltzTraP2 interpolated the bands from 14217 irreducible k-points. The sums over the Fermi surface are at 300 K, without spin–orbit coupling. The plasma frequency is Drude's, unscreened. All electrons are taken to have one mean free path λ, which isn't calculated. Correlations that make electrons heavier are left out."], "caution": "Some of these results are doubtful; see the notes after them.", "values": {"plasma_frequency_eV": 1.45, "rms_fermi_velocity_1e5_m_per_s": 3.88, "resistivity_times_mean_free_path_1e-16_ohm_m2": 106, "lowest_plasma_frequency_eV": 0.31, "highest_plasma_frequency_eV": 1.76, "resistivity_times_mean_free_path_along_best_axis_1e-16_ohm_m2": 73.2, "resistivity_times_mean_free_path_along_worst_axis_1e-16_ohm_m2": 912}, "structure": {"origin_choice": 2, "cell": {"a": 4.144, "c": 7.357}, "sites": [["Na", "2c", 0.25, 0.25, 0.3614], ["Al", "2a", 0.75, 0.25, 0], ["Ge", "2c", 0.25, 0.25, 0.7863]], "relaxed_in": "r²SCAN", "starting_structure": "a measured one from the Crystallography Open Database"}, "ground_state": {"method": "r²SCAN", "program": "dft", "energy_above_hull_meV_per_atom": 0, "magnetic_order": "none"}, "notes_on_the_results": {"notes": ["The plasma frequency is 1.76 eV in the ab plane and 0.31 along c, with a root mean square of 1.45. On their own k-mesh, these sums have 0.11 states per eV and atom at the Fermi level.", "The resistivity times λ is 73.2 × 10⁻¹⁶ Ω m² in the ab plane and 912 along c, with a harmonic mean of 106.", "In this method it has few carriers, whose number rests on a slight overlap of the bands, so these figures are only rough.", "The remaining notes are on the crystal's structure and ground state.", "The ground state's bands, in r²SCAN, touch or overlap only slightly, and that functional can close a real gap."]}, "run_times": {"this_property": ["r²SCAN single point with band energies, 2 runs (6 atoms, 384 k-points): 10 s (bands at 72 k-points) and 10 s (bands at 160 k-points) on 4 vCPUs (AMD EPYC).", "r²SCAN single point with band energies, 15 runs (6 atoms, 384 k-points): from 5 s (bands at 320 k-points) to 24 s (bands at 3,555 k-points) on 16 vCPUs (AMD EPYC), summing to 3.3 min.", "BoltzTraP2, band interpolation and Boltzmann transport, 5 runs (6 atoms, 4 bands): from 3 s (72 irreducible k-points) to 67 s (2,584 irreducible k-points) on 4 vCPUs (AMD EPYC), summing to 91 s.", "BoltzTraP2, band interpolation and Boltzmann transport, 2 runs (6 atoms, 4 bands): 4.1 min (6,877 irreducible k-points) and 20 min (14,217 irreducible k-points) on 32 vCPUs.", "Together these used 14 vCPU-hours."]}}